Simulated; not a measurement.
{"formula": "La3Te4", "space_group": "I-43d", "property": "sound speeds, the Debye temperature, and rough estimates of the thermal conductivity", "method": {"name": "Christoffel's equation for sound, starting from the crystal as relaxed in LAK", "program": "VASP 6.6.1", "run_in": "LAK", "by_quantity": ["Debye temperature, longitudinal speed of sound, transverse speed of sound: LAK, from the elastic constants"], "in_general": "The elastic constants, from strained cells in the ground state's own method, give the speeds and the Debye temperature. Cahill's model gives the conductivity of a glass, and Slack's formula a rough one for the crystal, with no scattering calculated and the anharmonicity guessed from Poisson's ratio. In our test on 51 measured crystals, with r²SCAN's elastic constants, Slack's was typically off by a factor of 2.6, either way. The ground state's own program gives the stresses. Our own scripts fit the elastic constants to them, and apply the published formulas."}, "caution": "Some of these results are doubtful; see the notes after them.", "values": {"longitudinal_sound_speed_of_a_polycrystal_in_km/s": 3.09, "shear_sound_speed_of_a_polycrystal_in_km/s": 1.28, "Debye_mean_of_the_sound_speeds_in_km/s": 1.44, "highest_sound_speed_in_any_direction_in_km/s": 3.15, "lowest_sound_speed_in_any_direction_in_km/s": 1.15, "acoustic_impedance_of_a_polycrystal_in_MRayl": 19.6, "Debye_temperature_from_the_elastic_constants_in_K": 132, "least_lattice_thermal_conductivity_at_300_K_by_Cahill's_model_in_W/(m_K)": 0.29, "lattice_thermal_conductivity_at_300_K_by_Slack's_formula_in_W/(m_K)": null}, "structure": {"cell": {"a": 9.898}, "sites": [["La", "12a", 0.375, 0, 0.25], ["Te", "16c", 0.0731, 0.0731, 0.0731]], "relaxed_in": "LAK", "starting_structure": "a measured one from the Crystallography Open Database"}, "notes_on_the_results": {"notes": ["Sound, from the elastic constants by VASP's LAK: in a polycrystal 3.09 km/s lengthwise and 1.28 in shear, from a bulk modulus of 46.9 GPa, a shear modulus of 10.4 GPa and a density of 6.35 g/cm³. Its acoustic impedance is 19.6 MRayl.", "The three waves' speeds in km/s are 3.02, 1.37 and 1.37 along a. Over all directions they range from 1.15 to 3.15.", "Debye temperature: 132 K, from a mean speed of 1.44 km/s, which is over the single crystal's directions and weights the slowest waves most.", "Cahill's model gives 0.29 W/(m K) at 300 K for the conductivity that its lattice would have as a glass, which is roughly the least that it could have.", "In LAK it is a metal, whose electrons carry and scatter heat, so Slack's estimate is left out.", "A strain moves atoms by up to 0.16 Å, so a constant may depend on the strain's size."]}, "run_times": {"this_calculation": ["The learned potential PET-OMat, finite-difference Hessian to precondition DFT's relaxation, 3 runs (14 atoms): 8 to 10 s each on 4 vCPUs (Intel Xeon), summing to 27 s.", "VASP, LAK relaxation in a fixed cell for the elastic constants, 2 runs (14 atoms, 7×7×7 k-mesh): 38 min (9 steps) and 52 min (11 steps) on 32 vCPUs.", "VASP, LAK relaxation in a fixed cell for the elastic constants (14 atoms, 7×7×7 k-mesh, 3 steps): 7.2 min on 16 vCPUs (Intel Xeon).", "VASP, LAK single point for the elastic constants (14 atoms, 7×7×7 k-mesh): 3.0 min on 16 vCPUs (Intel Xeon).", "Together these used 51 vCPU-hours."]}}